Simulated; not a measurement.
{"formula": "Ni2P", "space_group": "Fm-3m", "property": "Bader charges", "method": {"name": "r²SCAN, with Bader's analysis of the density", "program": "our DFT code", "known_error": "In our tests on over 100 crystals, our DFT code's and VASP's mean charges of an element differed by 0.01 e in the median, and by about 0.3 e at most, in perchlorates, where our DFT code's match a calculation with all the electrons."}, "notes": ["A Bader charge is not an oxidation state: in a salt it's usually smaller, and in an alloy it also counts how the atoms share the space.", "Our own script averages the atoms' charges, and gives any maximum of the density on a bond between two like atoms of a non-metal or metalloid to those atoms.", "Electrons between the atoms, as in an electride, count as an atom's unless the density has a maximum there."], "structure": {"cell": {"a": 5.202}, "sites": [["Ni", "8c", 0.25, 0.25, 0.25], ["P", "4a", 0, 0, 0]], "relaxed_in": "r²SCAN", "starting_structure": "a calculated one from the Alexandria database"}, "values": {"mean_charges_e": {"Ni": 0.21, "P": -0.41}, "mean_basin_volumes_Å3": {"Ni": 10.8, "P": 13.5}}, "ground_state": {"method": "r²SCAN", "program": "our DFT code", "energy_above_hull_meV_per_atom": 0, "magnetic_order": "none"}, "run_times": {"this_property": ["Our DFT code, r²SCAN single point with Bader charges (3 atoms, 18×18×18 k-mesh): 8 s on 4 vCPUs (AMD EPYC)."]}}